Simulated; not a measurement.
{"pair": "Ag–Pt", "atomic_numbers": [47, 78], "series": ["Short-range repulsion between Ag and another atom", "Short-range repulsion between Pt and another atom"], "about": "The energy of two neutral atoms as they're pushed together, over that of the separate atoms in the same method. It sets how an ion scatters and slows in plasma etching, sputtering and implantation. Each value is that of the lowest electronic state found with the nuclei at rest. A real collision can be too fast to stay in that state, and can eject electrons, and in a solid the neighbours change the last few eV.", "method": "All-electron calculations in PySCF, spin-unrestricted, with scalar relativity (spin-free X2C), Gaussian nuclei, density fitting and no spin–orbit coupling. The basis is Dyall's uncontracted all-electron triple-zeta one, to which we added even-tempered diffuse functions, and d and f functions in its gaps. It has no counterpoise correction. Of the functionals, r²SCAN is the main one, and only ωB97M-V has a term for dispersion.", "search": "At each distance r²SCAN searched the spins and the numbers of filled σ, π, δ and φ orbitals, in the like double-zeta basis, with real orbitals and the symmetry C2v. It moved one electron at a time, tried the neighbouring distances' configurations and orbitals, and tried opposite spins on the two atoms. The other methods ranked up to twelve of its configurations within 2 eV of its lowest, in that basis. Its own lowest few and each of theirs were then run in the triple-zeta basis, where each method gives its lowest. They all start from r²SCAN's orbitals, so they can miss a state that it puts higher or lacks, as where Hartree–Fock would part the two spins further, or slide into another of the same symmetry. No solution's stability was tested, so one may be a saddle point, and too high. For each free atom, up to eight within 2 eV were run in every method. A d-block atom was also run from every high-spin filling of its s and d orbitals, and of their hybrids. Under about 100 eV, Hartree–Fock then made a like search of its own for the pair, and gives the lower of its two results. MP2 and CCSD(T) weren't run on that search's states.", "correlated_methods": "CCSD(T) is unrestricted MP2 in the triple-zeta basis, plus the difference between CCSD(T) and MP2 in the double-zeta one, without its highest empty orbitals. For the pair it's the lowest over the configurations that are lowest in r²SCAN, ωB97M-V or MP2. A run with an amplitude over 0.6 has broken down, and isn't counted, for the pair or for an atom. CCSD(T) also needs the same Hartree–Fock determinant in both bases. So under 100 eV it isn't given where a jump in the difference between their MP2 correlation energies suggests otherwise, as at about 0.2% of points. MP2 and CCSD(T) correlate the outer 21 of the 125 electrons, and are given only at distances where a gap still lies between those and the rest. In MP2 tests of four heavy pairs that freeze shallow shells, that raised the repulsion by up to 4% at 20 to 110 eV, and by up to 16% at a few eV.", "formulas": "ZBL, Kr–C and Molière aren't calculations of this pair. They're the general screened Coulomb formulas that simulators of sputtering and implantation use, with the last two on Firsov's screening length, as in SDTrimSP's manual (Mutzke et al., report IPP 2019-02).", "numerical_checks": "A sample of 89 pairs was searched again, about twice as widely. Atoms with open d shells are the hardest to search, and there is one such atom in 39 of those pairs, and two in 14. Of the sample's 1845 distances, the second search was over 0.05 eV lower at 5 (at worst by 0.08 eV, for Mg–La at 2.2 Å, or 4% of its energy of 2.11 eV), and the first at 4 (at worst by 0.12 eV, for Br–Zr at 2 Å, or 7.1% of its energy of -1.67 eV). At 24 test geometries of 12 pairs, a much finer grid, exact integrals on the same density, and dropping fewer nearly dependent functions each moved r²SCAN's repulsion by at most 0.004 eV, and at most 0.7%.", "lab_check": "This sort of pair hasn't been checked against measurements, which we have only for pairs of noble gases. Pairs of noble gases missed our check against 26 curves of 14 pairs, which were fitted to the scattering of fast beams between 1954 and 1974, and mostly come from one review (Leonas, Sov. Phys. Usp. 15, 266 (1973)). At the middles of those curves, from 0.4 to 78 eV, r²SCAN's closest approach is off by a mean 5.4% (the mark was 5%, the signed mean is +3.7% and the worst 13%), CCSD(T)'s by 5.4% and the ZBL formula's by 9.7%. In its changes between pairs, of a mean 0.61 Å, r²SCAN is off by 21% (the mark was a third), with the right sign in 219 of the 222 over 0.1 Å.", "doubts": ["All the methods lack spin–orbit coupling, which is strong in Pt. In rough tests of six pairs with W, Pt, Pb or Bi (smeared r²SCAN without spin, in the double-zeta basis), it raised the repulsion by 8 to 48% at 2 to 5 eV, and moved it by up to 5% near 35 eV, and by at most 0.6% over 200 eV. So the last few eV are probably too low, and the free atom's spin needn't be the real one's."], "free_atoms_in_r²SCAN": {"Ag": {"spin": 1, "highest_filled_level_eV": -4.94}, "Pt": {"spin": 2, "highest_filled_level_eV": -5.54}}, "energies_eV": [{"distance_Å": 0.4, "r²SCAN": 8145.6, "LDA": 8123.9, "PBE0": 8140.3, "ωB97M-V": 8145.2, "Hartree–Fock": 8155.4, "ZBL": 8895.6, "Kr–C": 7767.9, "Molière": 9396.4}, {"distance_Å": 0.45, "r²SCAN": 5651.4, "LDA": 5635.1, "PBE0": 5647.9, "ωB97M-V": 5651.6, "Hartree–Fock": 5657.8, "ZBL": 6269.2, "Kr–C": 5406.4, "Molière": 6795.1}, {"distance_Å": 0.5, "r²SCAN": 4039.5, "LDA": 4026.1, "PBE0": 4037.0, "ωB97M-V": 4040.1, "Hartree–Fock": 4044.9, "ZBL": 4519.9, "Kr–C": 3848.2, "Molière": 4988.1}, {"distance_Å": 0.6, "r²SCAN": 2215.1, "LDA": 2205.0, "PBE0": 2213.6, "ωB97M-V": 2215.7, "Hartree–Fock": 2220.6, "ZBL": 2476.7, "Kr–C": 2056.1, "Molière": 2775.4}, {"distance_Å": 0.7, "r²SCAN": 1270.7, "LDA": 1262.8, "PBE0": 1269.7, "ωB97M-V": 1271.4, "Hartree–Fock": 1276.1, "ZBL": 1430.7, "Kr–C": 1158.5, "Molière": 1591.3}, {"distance_Å": 0.8, "r²SCAN": 742.2, "LDA": 736.4, "PBE0": 741.6, "ωB97M-V": 742.9, "Hartree–Fock": 746.2, "ZBL": 859.9, "Kr–C": 677.8, "Molière": 931.9}, {"distance_Å": 0.9, "r²SCAN": 446.8, "LDA": 442.4, "PBE0": 446.5, "ωB97M-V": 447.4, "Hartree–Fock": 449.8, "MP2": 448.9, "CCSD(T)": 449.2, "ZBL": 533.4, "Kr–C": 407.4, "Molière": 554.5}, {"distance_Å": 1.0, "r²SCAN": 278.3, "LDA": 274.7, "PBE0": 278.2, "ωB97M-V": 278.8, "Hartree–Fock": 281.1, "MP2": 279.8, "CCSD(T)": 280.1, "ZBL": 339.8, "Kr–C": 249.7, "Molière": 334.1}, {"distance_Å": 1.1, "r²SCAN": 177.7, "LDA": 174.9, "PBE0": 178.0, "ωB97M-V": 178.8, "Hartree–Fock": 180.6, "MP2": 178.7, "CCSD(T)": 179.6, "ZBL": 221.6, "Kr–C": 155.3, "Molière": 203.3}, {"distance_Å": 1.2, "r²SCAN": 114.5, "LDA": 111.8, "PBE0": 115.0, "ωB97M-V": 115.6, "Hartree–Fock": 117.5, "MP2": 115.2, "CCSD(T)": 116.1, "ZBL": 147.6, "Kr–C": 97.69, "Molière": 124.8}, {"distance_Å": 1.3, "r²SCAN": 73.42, "LDA": 70.93, "PBE0": 74.01, "ωB97M-V": 74.61, "Hartree–Fock": 77.87, "MP2": 74.15, "CCSD(T)": 74.88, "ZBL": 100.3, "Kr–C": 61.99, "Molière": 77.11}, {"distance_Å": 1.4, "r²SCAN": 46.62, "LDA": 44.45, "PBE0": 47.31, "ωB97M-V": 47.88, "Hartree–Fock": 51.31, "MP2": 46.84, "CCSD(T)": 47.76, "ZBL": 69.26, "Kr–C": 39.61, "Molière": 47.94}, {"distance_Å": 1.5, "r²SCAN": 29.23, "LDA": 27.31, "PBE0": 29.97, "ωB97M-V": 30.5, "Hartree–Fock": 33.87, "MP2": 29.43, "CCSD(T)": 30.27, "ZBL": 48.61, "Kr–C": 25.46, "Molière": 29.95}, {"distance_Å": 1.6, "r²SCAN": 17.89, "LDA": 16.16, "PBE0": 18.61, "ωB97M-V": 19.07, "Hartree–Fock": 22.35, "MP2": 17.8, "CCSD(T)": 18.75, "ZBL": 34.59, "Kr–C": 16.45, "Molière": 18.8}, {"distance_Å": 1.8, "r²SCAN": 5.594, "LDA": 4.194, "PBE0": 6.182, "ωB97M-V": 6.491, "Hartree–Fock": 9.16, "MP2": 5.567, "CCSD(T)": 6.188, "ZBL": 18.16, "Kr–C": 6.944, "Molière": 7.489}, {"distance_Å": 2.0, "r²SCAN": 0.462, "LDA": -0.684, "PBE0": 0.937, "ωB97M-V": 1.093, "Hartree–Fock": 3.329, "MP2": 0.479, "CCSD(T)": 0.896, "ZBL": 9.906, "Kr–C": 2.97, "Molière": 3.021}, {"distance_Å": 2.2, "r²SCAN": -1.511, "LDA": -2.461, "PBE0": -1.155, "ωB97M-V": -1.123, "Hartree–Fock": 0.68, "MP2": -1.576, "CCSD(T)": -1.232, "ZBL": 5.562, "Kr–C": 1.283, "Molière": 1.231}, {"distance_Å": 2.4, "r²SCAN": -2.199, "LDA": -2.912, "PBE0": -1.889, "ωB97M-V": -1.927, "Hartree–Fock": -0.41, "MP2": -2.274, "CCSD(T)": -2.047, "ZBL": 3.19, "Kr–C": 0.559, "Molière": 0.506}], "closest_approach": {"about": "The turning point of a head-on collision with that energy in the centre-of-mass frame, by interpolating each method's energies.", "values": [{"energy_eV": 1, "distance_Å": {"r²SCAN": 1.967, "LDA": 1.907, "PBE0": 1.996, "ωB97M-V": 2.006, "Hartree–Fock": 2.165, "MP2": 1.968, "CCSD(T)": 1.994, "ZBL": 2.835, "Kr–C": 2.26, "Molière": 2.247}, "formulas'_errors_in_%_of_r²SCAN's_distance": {"ZBL": 44.1, "Kr–C": 14.9, "Molière": 14.2}, "of_the_methods_but_Hartree–Fock": {"spread_in_%_of_r²SCAN's_distance": 5.0, "against_ZBL": "all stop the atoms closer together"}}, {"energy_eV": 3, "distance_Å": {"r²SCAN": 1.879, "LDA": 1.835, "PBE0": 1.899, "ωB97M-V": 1.908, "Hartree–Fock": 2.018, "MP2": 1.879, "CCSD(T)": 1.898, "ZBL": 2.422, "Kr–C": 1.998, "Molière": 2.002}, "formulas'_errors_in_%_of_r²SCAN's_distance": {"ZBL": 28.9, "Kr–C": 6.3, "Molière": 6.5}, "of_the_methods_but_Hartree–Fock": {"spread_in_%_of_r²SCAN's_distance": 3.9, "against_ZBL": "all stop the atoms closer together"}}, {"energy_eV": 10, "distance_Å": {"r²SCAN": 1.707, "LDA": 1.681, "PBE0": 1.718, "ωB97M-V": 1.725, "Hartree–Fock": 1.781, "MP2": 1.706, "CCSD(T)": 1.719, "ZBL": 1.997, "Kr–C": 1.715, "Molière": 1.737}, "formulas'_errors_in_%_of_r²SCAN's_distance": {"ZBL": 17.0, "Kr–C": 0.5, "Molière": 1.8}, "of_the_methods_but_Hartree–Fock": {"spread_in_%_of_r²SCAN's_distance": 2.6, "against_ZBL": "all stop the atoms closer together"}}, {"energy_eV": 30, "distance_Å": {"r²SCAN": 1.495, "LDA": 1.481, "PBE0": 1.5, "ωB97M-V": 1.504, "Hartree–Fock": 1.529, "MP2": 1.496, "CCSD(T)": 1.502, "ZBL": 1.643, "Kr–C": 1.463, "Molière": 1.5}, "formulas'_errors_in_%_of_r²SCAN's_distance": {"ZBL": 9.9, "Kr–C": -2.1, "Molière": 0.3}, "of_the_methods_but_Hartree–Fock": {"spread_in_%_of_r²SCAN's_distance": 1.5, "against_ZBL": "all stop the atoms closer together"}}, {"energy_eV": 100, "distance_Å": {"r²SCAN": 1.231, "LDA": 1.225, "PBE0": 1.232, "ωB97M-V": 1.233, "Hartree–Fock": 1.239, "MP2": 1.232, "CCSD(T)": 1.234, "ZBL": 1.301, "Kr–C": 1.195, "Molière": 1.246}, "formulas'_errors_in_%_of_r²SCAN's_distance": {"ZBL": 5.7, "Kr–C": -2.9, "Molière": 1.2}, "of_the_methods_but_Hartree–Fock": {"spread_in_%_of_r²SCAN's_distance": 0.8, "against_ZBL": "all stop the atoms closer together"}}, {"energy_eV": 300, "distance_Å": {"r²SCAN": 0.984, "LDA": 0.981, "PBE0": 0.984, "ωB97M-V": 0.984, "Hartree–Fock": 0.986, "MP2": 0.985, "CCSD(T)": 0.985, "ZBL": 1.029, "Kr–C": 0.962, "Molière": 1.022}, "formulas'_errors_in_%_of_r²SCAN's_distance": {"ZBL": 4.6, "Kr–C": -2.2, "Molière": 3.8}, "of_the_methods_but_Hartree–Fock": {"spread_in_%_of_r²SCAN's_distance": 0.4, "against_ZBL": "all stop the atoms closer together"}}, {"energy_eV": 1000, "distance_Å": {"r²SCAN": 0.744, "LDA": 0.743, "PBE0": 0.744, "ωB97M-V": 0.744, "Hartree–Fock": 0.745, "ZBL": 0.77, "Kr–C": 0.727, "Molière": 0.787}, "formulas'_errors_in_%_of_r²SCAN's_distance": {"ZBL": 3.4, "Kr–C": -2.3, "Molière": 5.7}, "of_the_methods_but_Hartree–Fock": {"spread_in_%_of_r²SCAN's_distance": 0.2, "against_ZBL": "all stop the atoms closer together"}}, {"energy_eV": 3000, "distance_Å": {"r²SCAN": 0.548, "LDA": 0.547, "PBE0": 0.548, "ωB97M-V": 0.548, "Hartree–Fock": 0.548, "ZBL": 0.567, "Kr–C": 0.539, "Molière": 0.586}, "formulas'_errors_in_%_of_r²SCAN's_distance": {"ZBL": 3.5, "Kr–C": -1.7, "Molière": 7.0}, "of_the_methods_but_Hartree–Fock": {"spread_in_%_of_r²SCAN's_distance": 0.1, "against_ZBL": "all stop the atoms closer together"}}]}, "momentum_transfer_cross_section": {"about": "The classical scattering integral of 1 − cos θ over the impact area, at that energy in the centre-of-mass frame, by our own quadrature. A calculated curve counts only where it's positive, so the pair's attraction is left out. The nuclear stopping is the energy that the moving atom loses to one at rest, integrated over the impact area, and so is that area times half its loss in a head-on collision. It's for the elements' mean masses, and leaves out electronic stopping.", "values": [{"energy_eV": 100, "area_Å²": {"r²SCAN": 5.41, "LDA": 5.35, "PBE0": 5.43, "ωB97M-V": 5.44, "Hartree–Fock": 5.52, "MP2": 5.42, "CCSD(T)": 5.45, "ZBL": 6.1, "Kr–C": 5.06, "Molière": 5.43}, "formulas'_errors_in_%_of_r²SCAN's_area": {"ZBL": 12.7, "Kr–C": -6.5, "Molière": 0.4}, "nuclear_stopping": {"Ag on Pt": {"energy_in_the_laboratory_eV": 155, "eV_Å²": {"r²SCAN": 385.0, "ZBL": 434.0}}, "Pt on Ag": {"energy_in_the_laboratory_eV": 281, "eV_Å²": {"r²SCAN": 697.0, "ZBL": 785.0}}}}, {"energy_eV": 300, "area_Å²": {"r²SCAN": 3.56, "LDA": 3.54, "PBE0": 3.56, "ωB97M-V": 3.57, "Hartree–Fock": 3.57, "MP2": 3.57, "CCSD(T)": 3.57, "ZBL": 3.88, "Kr–C": 3.36, "Molière": 3.74}, "formulas'_errors_in_%_of_r²SCAN's_area": {"ZBL": 8.9, "Kr–C": -5.6, "Molière": 5.0}, "nuclear_stopping": {"Ag on Pt": {"energy_in_the_laboratory_eV": 466, "eV_Å²": {"r²SCAN": 761.0, "ZBL": 828.0}}, "Pt on Ag": {"energy_in_the_laboratory_eV": 843, "eV_Å²": {"r²SCAN": 1380.0, "ZBL": 1500.0}}}}, {"energy_eV": 1000, "area_Å²": {"r²SCAN": 2.08, "LDA": 2.07, "PBE0": 2.07, "ωB97M-V": 2.08, "Hartree–Fock": 2.08, "ZBL": 2.23, "Kr–C": 1.98, "Molière": 2.3}, "formulas'_errors_in_%_of_r²SCAN's_area": {"ZBL": 7.5, "Kr–C": -4.4, "Molière": 10.6}, "nuclear_stopping": {"Ag on Pt": {"energy_in_the_laboratory_eV": 1553, "eV_Å²": {"r²SCAN": 1480.0, "ZBL": 1590.0}}, "Pt on Ag": {"energy_in_the_laboratory_eV": 2809, "eV_Å²": {"r²SCAN": 2670.0, "ZBL": 2870.0}}}}, {"energy_eV": 3000, "area_Å²": {"r²SCAN": 1.18, "LDA": 1.18, "PBE0": 1.18, "ωB97M-V": 1.18, "Hartree–Fock": 1.18, "ZBL": 1.26, "Kr–C": 1.13, "Molière": 1.34}, "formulas'_errors_in_%_of_r²SCAN's_area": {"ZBL": 6.5, "Kr–C": -4.2, "Molière": 13.5}, "nuclear_stopping": {"Ag on Pt": {"energy_in_the_laboratory_eV": 4659, "eV_Å²": {"r²SCAN": 2520.0, "ZBL": 2680.0}}, "Pt on Ag": {"energy_in_the_laboratory_eV": 8426, "eV_Å²": {"r²SCAN": 4550.0, "ZBL": 4850.0}}}}]}, "electronic_states": {"about": "In r²SCAN. The screening is the energy as a share of the bare nuclei's repulsion. The spin is the excess of electrons with one spin over those with the other, or 2S. Where S² is well over S(S + 1), the determinant mixes several spin states, and its spin needn't be the true ground state's. Other methods' spins are given where their lowest configuration's differs. A dipole is positive if the second atom's end is. The next configuration's energy is over the lowest's, and is given only where one that was run lies within 1 eV. It has to differ in its numbers of σ, π, δ or φ electrons, or of doubly filled orbitals.", "values": [{"distance_Å": 0.4, "screening": 0.0617, "electrons": "43 σ, 50 π, 24 δ, 8 φ", "spin": 3, "S²": 3.76, "highest_filled_level_eV": -3.96, "dipole_D": 0.44, "next_configuration_eV": 0.59, "starts_tried": 28}, {"distance_Å": 0.45, "screening": 0.0482, "electrons": "43 σ, 52 π, 24 δ, 6 φ", "spin": 1, "S²": 1.76, "highest_filled_level_eV": -4.92, "dipole_D": -0.01, "spin_in_other_methods": {"LDA": 3, "PBE0": 3, "ωB97M-V": 3, "Hartree–Fock": 3}, "next_configuration_eV": 0.28, "starts_tried": 25}, {"distance_Å": 0.5, "screening": 0.0383, "electrons": "44 σ, 52 π, 24 δ, 5 φ", "spin": 1, "S²": 1.52, "highest_filled_level_eV": -5.1, "dipole_D": 0.5, "next_configuration_eV": 0.99, "starts_tried": 17}, {"distance_Å": 0.6, "screening": 0.0252, "electrons": "45 σ, 52 π, 24 δ, 4 φ", "spin": 1, "S²": 0.76, "highest_filled_level_eV": -6.14, "dipole_D": -1.24, "starts_tried": 8}, {"distance_Å": 0.7, "screening": 0.0168, "electrons": "45 σ, 52 π, 24 δ, 4 φ", "spin": 1, "S²": 0.76, "highest_filled_level_eV": -6.18, "dipole_D": 0.0, "starts_tried": 6}, {"distance_Å": 0.8, "screening": 0.0112, "electrons": "45 σ, 52 π, 24 δ, 4 φ", "spin": 1, "S²": 0.76, "highest_filled_level_eV": -6.3, "dipole_D": 0.32, "next_configuration_eV": 0.7, "starts_tried": 6}, {"distance_Å": 0.9, "screening": 0.00762, "electrons": "45 σ, 52 π, 24 δ, 4 φ", "spin": 1, "S²": 0.76, "highest_filled_level_eV": -5.97, "dipole_D": 0.64, "next_configuration_eV": 0.11, "starts_tried": 15}, {"distance_Å": 1.0, "screening": 0.00527, "electrons": "46 σ, 51 π, 24 δ, 4 φ", "spin": 1, "S²": 0.76, "highest_filled_level_eV": -5.72, "dipole_D": 1.92, "next_configuration_eV": 0.33, "starts_tried": 16}, {"distance_Å": 1.1, "screening": 0.0037, "electrons": "45 σ, 52 π, 24 δ, 4 φ", "spin": 5, "S²": 8.76, "highest_filled_level_eV": -5.03, "dipole_D": -0.86, "spin_in_other_methods": {"LDA": 1, "ωB97M-V": 1}, "next_configuration_eV": 0.21, "starts_tried": 22}, {"distance_Å": 1.2, "screening": 0.0026, "electrons": "45 σ, 52 π, 24 δ, 4 φ", "spin": 1, "S²": 2.09, "highest_filled_level_eV": -5.09, "dipole_D": 0.94, "spin_in_other_methods": {"ωB97M-V": 5, "Hartree–Fock": 5, "MP2": 5, "CCSD(T)": 5}, "next_configuration_eV": 0.02, "starts_tried": 22}, {"distance_Å": 1.3, "screening": 0.00181, "electrons": "45 σ, 52 π, 24 δ, 4 φ", "spin": 1, "S²": 1.1, "highest_filled_level_eV": -4.48, "dipole_D": 1.06, "next_configuration_eV": 0.21, "starts_tried": 18}, {"distance_Å": 1.4, "screening": 0.00124, "electrons": "45 σ, 52 π, 24 δ, 4 φ", "spin": 1, "S²": 0.78, "highest_filled_level_eV": -4.45, "dipole_D": 0.6, "next_configuration_eV": 0.46, "starts_tried": 14}, {"distance_Å": 1.5, "screening": 0.000831, "electrons": "45 σ, 52 π, 24 δ, 4 φ", "spin": 1, "S²": 0.76, "highest_filled_level_eV": -4.64, "dipole_D": 0.11, "next_configuration_eV": 0.58, "starts_tried": 14}, {"distance_Å": 1.6, "screening": 0.000542, "electrons": "45 σ, 52 π, 24 δ, 4 φ", "spin": 1, "S²": 0.76, "highest_filled_level_eV": -4.72, "dipole_D": -0.4, "next_configuration_eV": 0.55, "starts_tried": 14}, {"distance_Å": 1.8, "screening": 0.000191, "electrons": "45 σ, 52 π, 24 δ, 4 φ", "spin": 1, "S²": 0.75, "highest_filled_level_eV": -5.02, "dipole_D": -1.19, "next_configuration_eV": 0.37, "starts_tried": 18}, {"distance_Å": 2.0, "screening": 1.75e-05, "electrons": "45 σ, 52 π, 24 δ, 4 φ", "spin": 1, "S²": 0.76, "highest_filled_level_eV": -5.05, "dipole_D": -1.56, "next_configuration_eV": 0.21, "starts_tried": 18}, {"distance_Å": 2.2, "screening": -6.3e-05, "electrons": "45 σ, 52 π, 24 δ, 4 φ", "spin": 1, "S²": 0.76, "highest_filled_level_eV": -4.87, "dipole_D": -1.77, "next_configuration_eV": 0.06, "starts_tried": 18}, {"distance_Å": 2.4, "screening": -0.0001, "electrons": "46 σ, 52 π, 23 δ, 4 φ", "spin": 1, "S²": 0.76, "highest_filled_level_eV": -5.08, "dipole_D": -2.15, "next_configuration_eV": 0.09, "starts_tried": 18}]}, "convergence_with_the_basis": [{"distance_Å": 0.6, "r²SCAN_eV": {"double_zeta": 2241.1, "triple_zeta": 2215.1, "quadruple_zeta": 2206.8}, "triple_over_quadruple_in_%": 0.4}, {"distance_Å": 1.0, "r²SCAN_eV": {"double_zeta": 284.4, "triple_zeta": 278.3, "quadruple_zeta": 276.1}, "triple_over_quadruple_in_%": 0.8}, {"distance_Å": 1.5, "r²SCAN_eV": {"double_zeta": 29.89, "triple_zeta": 29.23, "quadruple_zeta": 29.09}, "triple_over_quadruple_in_%": 0.5}, {"distance_Å": 1.8, "r²SCAN_eV": {"double_zeta": 5.726, "triple_zeta": 5.594, "quadruple_zeta": 5.562}, "triple_over_quadruple_in_%": 0.6}], "against_VASP": {"about": "How close VASP's PAW files can come. These are other runs than those above: r²SCAN without spin and with Fermi smearing of 0.3 eV, for the pair and its atoms, so that both codes treat spin and occupations alike. The values are free energies. VASP had its PBE-made files, a cubic box of 11 Å and the stated cutoff. Its error is against PySCF with all electrons, and includes those of its frozen cores, its overlapping spheres, its cutoff and its box, and that of PySCF's basis. The box's reached 3.5% in tests with Cs, at 3 eV. VASP's error is given as a percentage only where the all-electron repulsion is over 3 eV. A null is a run that didn't converge or finish, as VASP's may not where its spheres overlap far.", "values": [{"distance_Å": 1.1, "all_electrons_eV": 177.9, "VASP_eV": {"Ag and Pt at 400 eV": 64.59, "Ag_pv and Pt_pv at 400 eV": 171.4, "Ag_sv_GW and Pt_sv_GW at 900 eV": 208.7}, "error_in_%": {"Ag and Pt at 400 eV": -63.7, "Ag_pv and Pt_pv at 400 eV": -3.7, "Ag_sv_GW and Pt_sv_GW at 900 eV": 17.3}}, {"distance_Å": 1.2, "all_electrons_eV": 114.4, "VASP_eV": {"Ag and Pt at 400 eV": 45.19, "Ag_pv and Pt_pv at 400 eV": 109.5, "Ag_sv_GW and Pt_sv_GW at 900 eV": 130.3}, "error_in_%": {"Ag and Pt at 400 eV": -60.5, "Ag_pv and Pt_pv at 400 eV": -4.3, "Ag_sv_GW and Pt_sv_GW at 900 eV": 13.9}}, {"distance_Å": 1.3, "all_electrons_eV": 73.29, "VASP_eV": {"Ag and Pt at 400 eV": 33.14, "Ag_pv and Pt_pv at 400 eV": 70.79, "Ag_sv_GW and Pt_sv_GW at 900 eV": 80.89}, "error_in_%": {"Ag and Pt at 400 eV": -54.8, "Ag_pv and Pt_pv at 400 eV": -3.4, "Ag_sv_GW and Pt_sv_GW at 900 eV": 10.4}}, {"distance_Å": 1.4, "all_electrons_eV": 46.61, "VASP_eV": {"Ag and Pt at 400 eV": 24.73, "Ag_pv and Pt_pv at 400 eV": 45.93, "Ag_sv_GW and Pt_sv_GW at 900 eV": 49.89}, "error_in_%": {"Ag and Pt at 400 eV": -46.9, "Ag_pv and Pt_pv at 400 eV": -1.5, "Ag_sv_GW and Pt_sv_GW at 900 eV": 7.0}}, {"distance_Å": 1.5, "all_electrons_eV": 29.27, "VASP_eV": {"Ag and Pt at 400 eV": 18.17, "Ag_pv and Pt_pv at 400 eV": 29.45, "Ag_sv_GW and Pt_sv_GW at 900 eV": 30.52}, "error_in_%": {"Ag and Pt at 400 eV": -37.9, "Ag_pv and Pt_pv at 400 eV": 0.6, "Ag_sv_GW and Pt_sv_GW at 900 eV": 4.3}}, {"distance_Å": 1.6, "all_electrons_eV": 17.92, "VASP_eV": {"Ag and Pt at 400 eV": 12.74, "Ag_pv and Pt_pv at 400 eV": 18.29, "Ag_sv_GW and Pt_sv_GW at 900 eV": 18.38}, "error_in_%": {"Ag and Pt at 400 eV": -28.9, "Ag_pv and Pt_pv at 400 eV": 2.1, "Ag_sv_GW and Pt_sv_GW at 900 eV": 2.5}}, {"distance_Å": 1.8, "all_electrons_eV": 5.605, "VASP_eV": {"Ag and Pt at 400 eV": 4.713, "Ag_pv and Pt_pv at 400 eV": 5.771, "Ag_sv_GW and Pt_sv_GW at 900 eV": 5.673}, "error_in_%": {"Ag and Pt at 400 eV": -15.9, "Ag_pv and Pt_pv at 400 eV": 3.0, "Ag_sv_GW and Pt_sv_GW at 900 eV": 1.2}}, {"distance_Å": 2.0, "all_electrons_eV": 0.394, "VASP_eV": {"Ag and Pt at 400 eV": 0.283, "Ag_pv and Pt_pv at 400 eV": 0.438, "Ag_sv_GW and Pt_sv_GW at 900 eV": 0.403}}, {"distance_Å": 2.2, "all_electrons_eV": -1.649, "VASP_eV": {"Ag and Pt at 400 eV": -1.649, "Ag_pv and Pt_pv at 400 eV": -1.633, "Ag_sv_GW and Pt_sv_GW at 900 eV": -1.646}}, {"distance_Å": 2.4, "all_electrons_eV": -2.272, "VASP_eV": {"Ag and Pt at 400 eV": -2.258, "Ag_pv and Pt_pv at 400 eV": -2.256, "Ag_sv_GW and Pt_sv_GW at 900 eV": -2.265}}]}, "run_times": ["a free atom's levels in PySCF, in r²SCAN and then Hartree–Fock, to choose its frozen core, 2 runs (1 atoms): 4 to 10 s each on 16 vCPUs (AMD EPYC).", "all-electron runs of a free atom in PySCF: a search of its configurations in r²SCAN, and then LDA, PBE0, ωB97M-V, Hartree–Fock, MP2 and CCSD(T), 2 runs (1 atoms): 29 to 421 s each on 16 vCPUs (AMD EPYC).", "all-electron runs of the pair at each distance in PySCF: a search of its configurations in r²SCAN, and then LDA, PBE0, ωB97M-V, Hartree–Fock, MP2 and CCSD(T) (2 atoms): 9,144 s on 32 vCPUs (AMD EPYC).", "a search of the pair's configurations, in all-electron Hartree–Fock in PySCF (2 atoms): 4,850 s on 32 vCPUs (AMD EPYC).", "all-electron runs of a free atom in PySCF, from each high-spin filling of its s and d orbitals: r²SCAN, LDA, PBE0, ωB97M-V, Hartree–Fock, MP2 and CCSD(T), 2 runs (1 atoms): 32 to 360 s each on 16 vCPUs (AMD EPYC, Intel Xeon).", "all-electron r²SCAN single points without spin in PySCF, of the pair and its atoms (2 atoms): 324 s on 16 vCPUs (AMD EPYC)."]}